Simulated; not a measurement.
{"formula": "Be2Am2GeO7", "space_group": "P-42_1m", "property": "orbital make-up of the electronic states", "method": {"name": "r²SCAN, with Löwdin's projections of the states", "program": "our DFT code", "known_error": "In our tests on 61 crystals, our DFT code and VASP agreed within 0.05 eV on a centre and 1 point on a share nine times in ten, but another choice of orbitals often changes a share by 10 to 60% of itself, and typically moves a centre by 0.1 eV, or by 0.3 for an early metal's d and 0.7 for a metal's p."}, "notes": ["Our DFT code projects the states on free atoms' orbitals, made orthogonal by Löwdin's method, and our own script averages over energy, so counts and shares are approximate.", "A shell's centre is the mean energy of the middle 80% of its filled states, over all its element's atoms, and its marks are the means around their 10% and 90% points. Its count includes its share of the bonds, so a formally empty shell has one too.", "What a shell has below the lowest energy that is counted, as in the 2s bands of N, O and F, is left out, so its count can be short.", "Energies are from the valence-band top, and states are counted down to −12 eV, or −17 for Ge 4s. A shell may have gaps between its marks, so its centre is a mean and needn't be a level. Weight in a distant band can pull a mark far out, and the centre too.", "In reality the 5f states of Am are much changed by spin–orbit coupling and by correlation, which are left out, so their figures are only a rough guide.", "The shares of the highest filled and the lowest empty state are means over any states that are degenerate with them. Those within 0.3 eV can differ, since a flatter band nearby can outweigh that state.", "The rest of the states lies in shells that aren't named, such as most elements' outer s, or in no orbital, as between the atoms. Most metals' empty p shells aren't projected on, so their neighbours' counts and shares take in part of that weight.", "The d shell of Am is wide enough to take in part of the neighbours' states, so its weight in the filled states can be too high.", "The remaining notes are on the crystal's structure and ground state.", "Nearly all the compounds of Am from which the hull is built are copies of like elements' compounds, so a missing competing phase is likelier than usual.", "A partly filled 5f shell has several states in r²SCAN, and a calculation can end in one that is up to 0.1 eV per atom above the lowest, with another gap and another ranking of the magnetic orders. In our tests against measurement, r²SCAN bound trivalent americium too weakly, by about 0.8 eV for each Am atom, and tetravalent by 0.4. So it can make americium divalent where it really isn't.", "The ground state's moments on americium are the spins alone, without the orbital moments that spin–orbit coupling brings. In trivalent americium, the usual kind, the orbital moment cancels the spin, so americium may really have no moment.", "r²SCAN puts the filled 5f levels of americium too high and the empty ones too low, so the real gap may be much wider than r²SCAN's, as it was by 1.5 to 2 eV in our tests of three dioxides.", "The ground state's two gaps alone don't show whether spin–orbit coupling has inverted the bands.", "With spin–orbit coupling a gap in r²SCAN is usually too narrow, unless the bands are inverted, so it needn't be nearer the real one than the gap without.", "r²SCAN can choose the wrong magnetic order, or give one to a crystal that really has none."], "caution": "The crystal's structure or ground state is in some doubt; see the notes after the results.", "values": {"filled_shells": {"Am 6d": {"electrons_per_atom": 1.1, "centre_eV": -4.4, "lower_mark_eV": -6.7, "upper_mark_eV": -2.6}, "Am 5f": {"electrons_per_atom": 6.2, "centre_eV": -0.55, "lower_mark_eV": -2.3, "upper_mark_eV": -0.1}, "Ge 4s": {"electrons_per_atom": 0.5, "centre_eV": -9.19, "lower_mark_eV": -9.5, "upper_mark_eV": -7.2}, "Ge 4p": {"electrons_per_atom": 1.0, "centre_eV": -6.32, "lower_mark_eV": -7.3, "upper_mark_eV": -4.6}, "O 2p": {"electrons_per_atom": 4.9, "centre_eV": -4.21, "lower_mark_eV": -6.8, "upper_mark_eV": -2.6}}, "shares_within_0.3_eV_of_the_valence_band_top_percent": {"Am 5f": 91, "O 2p": 7, "Am 6d": 1, "the rest": 1}, "shares_within_0.3_eV_of_the_conduction_band_bottom_percent": {"Am 5f": 88, "O 2p": 7, "Am 6d": 2, "the rest": 2}, "shares_of_the_highest_filled_state_percent": {"Am 5f": 88, "O 2p": 9, "Am 6d": 1, "the rest": 1}, "shares_of_the_lowest_empty_state_percent": {"Am 5f": 91, "O 2p": 4, "Am 6d": 3, "the rest": 1}, "other_spins_edge_below_the_valence_band_top_eV": 2.1, "other_spins_edge_above_the_conduction_band_bottom_eV": 2.29, "top_and_bottom_have_opposite_spins": false}, "structure": {"cell": {"a": 7.563, "c": 4.895}, "sites": [["Be", "4e", 0.1341, 0.6341, 0.0408], ["Am", "4e", 0.3405, 0.8405, 0.4999], ["Ge", "2a", 0, 0, 0], ["O", "2c", 0, 0.5, 0.1731], ["O", "4e", 0.142, 0.642, 0.7181], ["O", "8f", 0.077, 0.826, 0.2032]], "relaxed_in": "r²SCAN", "starting_structure": "a guess, made by putting other elements into another crystal's structure, with its cell estimated from like compounds, by learned potentials and a fit to DFT's volumes"}, "ground_state": {"method": "r²SCAN", "program": "our DFT code", "energy_above_hull_meV_per_atom": 0, "magnetic_order": "ferromagnetic", "kind_of_order_is_decided_in_this_method": false}, "notes_on_the_results": {"notes": ["The remaining notes are on the crystal's structure and ground state.", "One compound that might be among its lowest competing phases, Am₂Ge₂O₇ (structure by analogy, space group P-1, with 132 atoms in its primitive cell), went uncalculated, so the energy above the hull may be too low.", "The magnetic order is undecided, since the lowest states are too close to rank with confidence.", "The gap depends on the order: in r²SCAN and on the same k-points, another state, with a net moment of 6.0 μB per formula unit, has a gap that is 0.09 eV wider."]}, "run_times": {"this_property": ["Our DFT code, r²SCAN single point with density of states (24 atoms, 96 k-points, 768-point k-mesh for the density of states, spin-polarised): 2.7 min on 16 vCPUs (Intel Xeon)."]}}